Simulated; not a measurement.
{"material": "amorphous Si oxynitride with 87% N", "nominal_atomic_percent": {"N": 50.66, "O": 7.57, "Si": 41.78}, "how_its_cells_were_made": "The learned potential PET-MAD-S 1.6 cooled 6 melts of about 101 atoms (starting temperature 3700 to 4200 K) at 82 to 92 K/ps, with its pressure corrected to DFT's, to 45% of their starting temperature, and then to 300 K in a few ps. VASP, in r²SCAN+rVV10 without spin, then relaxed each glass's atoms and volume at 0 K. Springs kept the hot anions from pairing. So fast a quench leaves more disorder than a real glass has, and the composition may really crystallise or unmix.", "cells": 6, "density": {"method": "The volume that VASP's r²SCAN+rVV10 gave after the learned potential's quench.", "known_error": "It was 4% from the measured density (root mean square) in 45 oxide glasses and dense films.", "g_per_cm3": 3.01}, "thermal_conductivity": {"method": "Calculated by the harmonic theory of Allen and Feldman, in r²SCAN+rVV10 without spin, by our plane-wave PAW DFT code. That relaxed each cell's atoms again at its volume, to 0.003 eV/Å, and found its force constants by perturbation theory, at 500 eV and Γ. They were interpolated to 4×4×4 wavevectors, with the long-ranged forces of the Born charges. A mode's diffusivity sums its couplings to the others by the heat flux, and we gave that sum's delta function a Gaussian's standard deviation of 1.8 to 1.9 meV, which is four spacings of the lower half of the modes. The modes have Bose–Einstein statistics, and the structure is frozen at every temperature. Anharmonicity, the long free paths of sound waves, any electrons' heat and a film's interfaces are left out.", "known_error": "It usually reads low, and it failed its check on films. For about 55 bulk oxide glasses at room temperature, it gave a median 0.8 of the measured value, and 0.65 to 1.1 for eight in ten. About a quarter of those were measured as diffusivities, which we multiplied by our own heat capacities. For 19 oxide and nitride films the median was 0.8 too, but that range was 0.5 to 1.6, and it predicted the changes between one laboratory's films no better than assuming none. In–Zn and In–Ga–Zn oxides read 0.45 to 0.75, and no oxide of Hf or Zr could be checked. Other temperatures are nearly unchecked, and the cold values can be much lower still, as Si₃N₄'s was at 100 K.", "numerical_tests": "In tests on three to fourteen oxide cells each, other k-points, a higher cutoff or HSE06 moved the value at 300 K by under 2%. Twice the atoms moved Al₂O₃'s by 2%, and SiO₂'s by −1 ± 8%. VASP's force constants, with our own sum, agreed within 3% in two cells.", "cautions": ["Some of these results are doubtful; see the notes after them."], "at_300_k_w_per_m_k": 1.41, "its_standard_error_over_the_cells": 0.05, "by_cell_at_300_k_w_per_m_k": {"1": 1.57, "2": 1.33, "3": 1.48, "4": 1.27, "5": 1.33, "6": 1.45}, "thermal_diffusivity_at_300_k_mm2_per_s": 0.682, "by_temperature_w_per_m_k": {"100 K": 0.49, "150 K": 0.811, "200 K": 1.07, "250 K": 1.26, "300 K": 1.41, "400 K": 1.6, "500 K": 1.73, "600 K": 1.8}, "notes_on_the_results": {"cautions": ["In every cell, halving or doubling the Gaussian changes the value at 100 K by 11 to 21%."]}}, "minimum_thermal_conductivity": {"method": "Cahill and Pohl's formula, for comparison, with the speeds of sound from Voigt's averages of VASP's r²SCAN+rVV10 elastic constants. For those a learned potential proposed how the ions follow a strain.", "known_error": "For about 75 oxides and nitrides, the value at 300 K was a median 1.0 times the measured one, and 0.7 to 1.6 for eight in ten. Such cells' Young's moduli average about a fifth under the measured ones, so the speeds are probably a tenth low.", "longitudinal_and_transverse_speeds_km_per_s": [9.75, 5.65], "at_300_k_w_per_m_k": 1.6, "at_high_temperature_w_per_m_k": 2.4}, "thermodynamics": {"method": "Our harmonic sums over the same r²SCAN+rVV10 modes of our DFT code, at constant volume.", "known_error": "They weren't checked against measurements. They leave out anharmonicity, expansion, the glass transition and the configurational entropy.", "heat_capacity_j_per_g_k": {"100 K": 0.158, "150 K": 0.308, "200 K": 0.45, "250 K": 0.577, "300 K": 0.685, "400 K": 0.847, "500 K": 0.955, "600 K": 1.03}, "vibrational_entropy_at_300_k_j_per_k_and_mole_of_atoms": 10.0, "zero_point_energy_mev_per_atom": 111.0}, "vibrations": {"method": "Our sums over the same harmonic r²SCAN+rVV10 modes and Allen–Feldman diffusivities of our DFT code, with the cells pooled. A participation ratio is 1 where all atoms share a mode's energy equally.", "known_error": "They weren't checked against measurements. In four cells of various glasses, VASP's wavenumbers agreed within about 5 cm⁻¹ (root mean square). So small a cell describes the lowest band poorly, and overstates a localised mode's participation ratio.", "columns": ["per cent of the modes", "their mean diffusivity in mm²/s", "per cent of the conductivity at 300 K", "their mean participation ratio at Γ", "per cent of the infrared intensity at Γ, by the Born charges of every cell"], "by_wavenumber_per_cm": {"0 to 100": [0.8, 3.145, 6.9, 0.17, 0.1], "100 to 200": [6.5, 1.091, 18.1, 0.48, 0.4], "200 to 300": [11.3, 0.815, 21.8, 0.5, 1.1], "300 to 400": [13.3, 0.746, 21.1, 0.5, 2.7], "400 to 500": [12.4, 0.627, 14.3, 0.48, 6.2], "500 to 600": [8.5, 0.542, 7.1, 0.45, 6.0], "600 to 700": [9.0, 0.416, 4.7, 0.4, 6.5], "700 to 800": [8.9, 0.231, 2.1, 0.3, 16.3], "800 to 900": [9.2, 0.216, 1.5, 0.26, 26.8], "900 to 1000": [8.6, 0.241, 1.2, 0.23, 19.1], "1000 to 1100": [6.9, 0.276, 0.8, 0.2, 9.2], "1100 to 1200": [3.7, 0.237, 0.3, 0.11, 4.5], "1200 to 1300": [0.9, 0.061, 0.0, 0.03, 1.2]}}, "dielectric_response": {"method": "Perturbation theory in r²SCAN+rVV10 by our DFT code, on a shifted 2×2×2 mesh, with the ions' part from the harmonic modes at Γ. One soft mode can dominate that part in a cell, so these are medians over every cell.", "known_error": "These weren't themselves checked against measurements. In 356 oxide cells both constants were a median 2% above those of a method in VASP, whose static constant erred by about 25% against measured oxides. That one was 1.6 to 1.8 times too high for five of nine films with much La or Zr, and only 0.4 to 0.6 of the four highest measured constants, those of Nb₂O₅, SrTa₂O₆, LaLuO₃ and a bismuth borate.", "electronic_dielectric_constant": 3.94, "static_dielectric_constant": 8.13, "mean_born_charges_e": {"N": -2.41, "O": -2.05, "Si": 3.29}}, "run_times": ["r²SCAN+rVV10 relaxation, perturbation theory with a field and Allen–Feldman sums in our DFT code, 6 runs (98 to 103 atoms): 316 to 505 s each on 16 vCPUs (AMD EPYC)."]}